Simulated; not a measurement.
{"formula": "Sn3O4", "space_group": "P4_2/mbc", "property": "point defect", "of": {"defect": "N on O's site", "site": ["O", "8h", 0.1002, 0.6246, 0]}, "method": {"name": "r²SCAN supercell at one k-point, searched from several starting structures in PBEsol, relaxed in VASP, given its energies by single points in our DFT code, corrected for its size, and set against HSE06's band edges", "program": "VASP 6.6.1 for the supercells' structures, with our DFT code for their energies, our DFT code for the band edges and the permittivity, and pydefect 0.10.1 for the correction", "known_error": "Twenty-four acceptors' levels were 0.26 eV from measured ones on average, and mostly too deep, and localised holes were up to 0.8 eV too deep; formation energies were 0.5 eV off for Schottky and Frenkel pairs, nearly all in halides, and a like calculation of neutral oxygen vacancies was 0.8 eV off. All those tests but the oxygen vacancies' had VASP's energies for the supercells, and not our DFT code's. The cells weren't relaxed again in our DFT code, which would usually change the energies only slightly."}, "notes": ["Charges from +1 to −1 were calculated, in a supercell of 56 atoms whose images lie 10.7 Å apart. There, at one mean-value k-point, away from Γ, VASP relaxed eleven defect structures with PBEsol, and then, with r²SCAN, the best at each charge that the defect held. A relaxation stops, often at its first step in the second functional, once it is predicted to gain under 4 meV more in the first or 8 meV in the second, and that gain is counted. One that runs out of steps may have up to 50 meV left. The size correction (after Kumagai and Oba) uses a static permittivity of 11.0 to 14.0 by axis. Of two sites it is on the one that is lowest at a charge of −1, by 0.42 eV in PBEsol. Its other charges were started only there, and on another site its levels may differ.", "N₂ and O₂ are taken as no richer than at 1000 K and 1 bar, and all else is at 0 K.", "Only the nearest neighbours are listed, so longer bonds may be left out.", "The remaining notes are on the crystal's structure and ground state.", "The gap in r²SCAN is typically 20 to 30% too narrow, by our tests."], "caution": "Some of these results are doubtful; see the notes after them.", "values": {"host_band_gap_eV": 2.35, "stable_charges": [0, -1], "further_charges_may_be_stable": true, "transition_levels": [{"charges": "0/-1", "above_valence_band_eV": 0.7, "below_conduction_band_eV": 1.65}], "formation_energy_with_fermi_level_at_valence_band_top_eV": {"0": 2.0, "-1": 2.7}, "formation_energy_with_fermi_level_in_mid_gap_eV": 1.53, "growth_for_these_energies": {"favours_the_defect": "most", "chemical_potentials_from_elements_at_0_K_eV": {"N": -1.03, "O": -2.8}, "in_equilibrium_with": ["the phases into which the crystal would decompose, in its place", "N₂ gas at 1000 K and 1 bar", "elemental Sn", "solid SnO₂ from the Materials Project"]}, "unpaired_electrons": {"0": 1, "-1": 0}}, "structure": {"cell": {"a": 8.678, "c": 6.222}, "sites": [["Sn", "4d", 0, 0.5, 0.25], ["Sn", "8h", 0.1482, 0.1657, 0], ["O", "8g", 0.3314, 0.8314, 0.25], ["O", "8h", 0.1002, 0.6246, 0]], "relaxed_in": "r²SCAN", "starting_structure": "a guess, made by putting other elements into another crystal's structure, and relaxing or resizing it with learned potentials"}, "ground_state": {"method": "r²SCAN", "program": "our DFT code", "energy_above_hull_meV_per_atom": 38, "magnetic_order": "none"}, "notes_on_the_results": {"notes": ["Aligned by the mean electrostatic potential, HSE06's valence-band top lies 0.31 eV below r²SCAN's, and its conduction-band bottom 0.21 eV above r²SCAN's, whose gap is 1.84 eV with the supercell's settings. These values leave out spin–orbit coupling, which hardly changes the ground state's gap. Unless it is said below, a deep level stays put while those edges move, so its depth changes by that edge's shift.", "The formation energies and levels are from single points in our DFT code with r²SCAN, at the same k-point, on the structures that VASP relaxed: the perfect cell's and the defect's at charges of +1, 0 and −1, and also as the trapped hole distorts it. The elements' energies are our DFT code's too, as the chemical potentials are. The structures, the spins, the orbitals that decide which states count and the relaxation that follows a capture are VASP's. So are r²SCAN's own gap and band edges above, and the energy by which the perfect crystal traps a carrier, which therefore compares only roughly with the energies here.", "At the level (0/−1) the hole is localised on a single Sn (one with 1 N and 3 O neighbours), though it is at the point of spreading. Its energy is taken from the orbital that it empties, in the distorted cell with that orbital filled, since r²SCAN would spread it out, and moves with the valence-band top from r²SCAN to HSE06. In our tests holes that spread this far over their neighbours came out 0.2 to 0.3 eV too deep in a cell of the usual size. It isn't known whether the defect can turn positive, since no starting structure put a second hole into the first one's distortion.", "At a charge of −1, it has 4 Sn at 2.09 to 2.42 Å, where O had 3 Sn at 2.08 to 2.21 Å. At a charge of 0 the defect has the localised hole. 36% of its orbital is on one Sn, with 10% on one N, 9% on one O and 7% on another Sn nearby. The first Sn's 3 bonds to O, of 2.14 to 2.49 Å, shorten by between 0.08 and 0.30 Å, and its bond to N, of 2.42 Å, shortens by 0.07 Å. The Sn moves 0.21 Å relative to those neighbours.", "These energies put the crystal 38 meV per atom above its competing phases of other formulas, so it is taken as level with them, which narrows the chemical potentials' range or fixes them.", "The following capture's numbers are only for information, and aren't settled, since the carrier is loosely trapped, and in GaN such a one's emission came out 0.8 eV too low. At a charge of 0 the defect can capture an electron from the conduction-band bottom, which frees 1.65 eV. The atoms then move, by 3.9 amu^½ Å in mass-weighted distance, and give 0.72 eV to phonons, so the emission peaks at 0.93 eV. Of that relaxation, 0.23 eV is the correction for the cell's size, mostly for the ions' polarisation beyond it. The motion and its forces are only those within the cell. By the forces that set off that motion, the phonons' mean energy is 50 meV, and so the Huang–Rhys factor is 14. That makes the band 0.45 eV wide at half its height in the cold, and 0.52 eV at 300 K. The two states' parabolas cross 0.30 eV up, which is the classical barrier to capture without light. Any error in HSE06's gap passes into these energies.", "By this method a hole also traps itself in the perfect crystal, by perhaps 0.19 eV, so no more than the rest of its depth binds it to the defect."]}, "run_times": {"this_property": ["Our DFT code, r²SCAN single point (28 atoms, 24 k-points): 18 s on 4 vCPUs (AMD EPYC).", "Our DFT code, HSE06 single point with band energies (28 atoms, 36 k-points, bands at 1 k-point): 2.6 min on 16 vCPUs (AMD EPYC).", "Our DFT code, r²SCAN single point with band energies (28 atoms, 54 k-points, bands at 4 k-points): 30 s on 4 vCPUs (AMD EPYC).", "Our DFT code, r²SCAN DFPT Γ-point phonons, permittivity and Born charges with their ground state (28 atoms, 45 k-points, further k-points of its own for the field's response): 2.0 min on 16 vCPUs (AMD EPYC).", "pydefect, finite-size charge corrections, 19 runs: 2 to 3 s each on 4 vCPUs, summing to 47 s.", "Our DFT code, r²SCAN single point, 5 runs (56 atoms, 1 k-point): from 20 s (charged cell) to 37 s (spin-polarised) on 4 vCPUs (Intel Xeon), summing to 2.1 min.", "Our DFT code, r²SCAN single point with band energies (28 atoms, 54 k-points, bands at 12 k-points): 26 s on 4 vCPUs (Intel Xeon).", "Its runs, timed or not, include those on the perfect crystal, and any on an element, but not those behind its hull of competing phases."]}}